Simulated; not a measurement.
{"formula": "CuAuI2", "space_group": "Pm", "property": "band gap", "method": {"name": "HSE06, without phonons or spin–orbit coupling, but for the values that name the coupling", "program": "dft", "known_error": "In our tests on 80 compounds of Cu or Ag, HSE06 missed the measured gap by 0.35 eV on average, and was usually too narrow."}, "notes": ["The change that spin–orbit coupling makes to the gap is from HSE06 made self-consistent with it.", "The remaining notes are on the crystal's structure and ground state.", "r²SCAN binds monovalent Cu in halides too weakly against divalent Cu and the metal, by 0.3 to 0.5 eV for each Cu atom in our tests against measurement. So it makes the real CuCl, CuBr and CuI unstable, and halides with less Cu too stable."], "structure": {"cell": {"a": 4.418, "b": 4.15, "c": 6.379, "beta": 93.28}, "sites": [["Cu", "1a", 0, 0, 0], ["Au", "1b", 0.3337, 0.5, 0.8892], ["I", "1a", 0.612, 0, 0.6828], ["I", "1b", 0.0345, 0.5, 0.2477]], "relaxed_in": "r²SCAN+rVV10", "starting_structure": "a calculated one from the Alexandria database"}, "values": {"band_gap_eV": 1.09, "gap_type": "direct", "valence_top_at": "Γ", "conduction_bottom_at": "Γ", "least_direct_gap_eV": 1.09, "band_gap_with_spin_orbit_eV": 1.0, "least_direct_gap_with_spin_orbit_eV": 1.0}, "ground_state": {"method": "r²SCAN+rVV10", "program": "dft", "energy_above_hull_meV_per_atom": 92, "band_gap_eV": 0.42, "band_gap_with_spin_orbit_eV": 0.36, "magnetic_order": "none"}, "notes_on_the_results": {"notes": ["The coupling changes the ground state's gap by at most a third, and on average narrows its direct gaps by under a third of the least one, so the bands are taken not to be inverted by it."]}, "run_times": {"this_property": ["HSE06 single point (4 atoms, 144 k-points): 25 s on 16 vCPUs (Intel Xeon).", "HSE06+SOC single point with band energies (4 atoms, 144 k-points, bands at 2 k-points): 3.2 min on 16 vCPUs (Intel Xeon).", "Together these used 58 vCPU-minutes."]}}